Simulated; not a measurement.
{"formula": "CuCd2InS4", "space_group": "I-42m", "property": "dielectric response", "method": {"name": "r²SCAN perturbation theory, at 0 K", "program": "dft"}, "notes": ["In our tests on crystals that have gaps under 1.5 eV and no Pb or Bi, the electronic permittivity was up to 40% off.", "Our six compounds of Cu had electronic permittivities 15 to 38% too high.", "The indices and the reflectance, at normal incidence, hold well below the gap and above the vibrations, and the polarisability is by Clausius and Mossotti's relation. A single permittivity is a mean over directions, and the single index and the reflectance follow from the mean electronic permittivity. The principal indices are listed lowest first, and the birefringence is their spread.", "Tensors have x along a and y in the plane of a and b, and a Born tensor is that of the atom at its site's listed position, with a row for each direction of the field.", "The listed frequencies are harmonic, at Γ and transverse, with each degenerate set given once. Stability away from Γ wasn't calculated.", "The static permittivity is for a cell that keeps its shape, so it leaves out any part from a piezoelectric strain.", "The remaining notes are on the crystal's structure and ground state.", "r²SCAN puts Cu's and Ag's filled d levels too high, so such a compound's gap is typically 0.6 to 1.1 eV too narrow, and can close."], "caution": "Some of these results are doubtful; see the notes after them.", "values": {"static_permittivity": 10.5, "electronic_permittivity": 7.19, "ionic_permittivity": 3.31, "refractive_index": 2.68, "principal_refractive_indices": [2.649, 2.697, 2.697], "birefringence": 0.048, "reflectance_below_the_gap": 0.209, "electronic_polarisability_Å3_per_formula_unit": 29.9, "static_permittivity_tensor": [[10.5, 0, 0], [0, 10.5, 0], [0, 0, 10.5]], "electronic_permittivity_tensor": [[7.27, 0, 0], [0, 7.27, 0], [0, 0, 7.02]], "born_charges_e": [{"site": "Cu", "mean": 0.93}, {"site": "Cd", "mean": 2.21, "tensor": [[2.12, -0.13, 0], [0.13, 2.12, 0], [0, 0, 2.41]]}, {"site": "In", "mean": 2.85, "tensor": [[2.93, 0, 0], [0, 2.93, 0], [0, 0, 2.69]]}, {"site": "S", "mean": -2.05, "tensor": [[-2.02, 0.08, 0.46], [0.08, -2.02, 0.46], [0.35, 0.35, -2.11]]}], "infrared_active_frequencies_cm-1": [62, 79, 80, 135, 149, 231, 238, 271, 298, 301], "permittivity_that_each_adds": [0.06, 0.01, 0.03, 0.05, 0.0, 0.94, 1.76, 0.05, 0.22, 0.19], "other_optical_frequencies_cm-1": [68, 273, 276, 304, 306], "highest_polar_longitudinal_frequency_cm-1": 322}, "structure": {"cell": {"a": 5.68, "c": 11.516}, "sites": [["Cu", "2a", 0, 0, 0], ["Cd", "4d", 0, 0.5, 0.25], ["In", "2b", 0, 0, 0.5], ["S", "8i", 0.2372, 0.2372, 0.1152]], "relaxed_in": "r²SCAN", "starting_structure": "a calculated one, made by putting other elements into a structure from the Materials Project or the Crystallography Open Database and relaxing it with the learned potential PET-OMat"}, "ground_state": {"method": "r²SCAN", "program": "dft", "energy_above_hull_meV_per_atom": 11, "magnetic_order": "none"}, "notes_on_the_results": {"notes": ["The k-mesh may be coarse for the vibrations. It wasn't refined further, since a small error in their forces would change the static permittivity by under 4%.", "The least direct gap is only 0.60 eV in r²SCAN, whose gaps are usually too narrow, so the electronic permittivity and the figures that follow from it may be too large. In our tests r²SCAN's ε∞ was 7% above measurement in GaAs, but 29% in Cu₂O, whose band edge has d states.", "Of the 3.31 that the ions add to the mean permittivity, 1.76 comes from the vibration at 238 cm⁻¹ (kinetic energy 77% S and 13% Cd) and 0.94 from that at 231 cm⁻¹ (76% S and 17% Cd). The polar vibrations' mean frequency, weighted by what each adds and taken over inverse squares, is 238 cm⁻¹. That leaves out those under 135 cm⁻¹, which together add only 0.10.", "The lowest optical vibration's kinetic energy is 43% Cd, 29% Cu, 16% In and 13% S, and the highest one's 100% S."], "on_the_method": {"known_error": "In our tests against measurements, in r²SCAN, electronic permittivities over 5, in transition metals' compounds, were typically 16% too high (12 crystals), and static ones under 20 in those compounds were 13% off (10, mostly measured at room temperature)."}}, "run_times": {"this_property": ["r²SCAN DFPT Γ-point phonons, permittivity and Born charges with their ground state (8 atoms, 200 k-points, further k-points of its own for the field's response): 48 s on 16 vCPUs (AMD EPYC)."]}}